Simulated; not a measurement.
{"formula": "InGeSe", "space_group": "R-3m", "property": "point defect", "of": {"defect": "interstitial H"}, "method": {"name": "HSE06 supercell at one k-point, with the atoms held where r²SCAN+rVV10 left them after a search in PBEsol, and corrected for its size", "program": "VASP 6.6.1, with our DFT code for the band gap and the permittivities, and pydefect 0.10.1 for the correction", "known_error": "Hydrogen's levels were 0.09 eV from measured ones on average in eight semiconductors."}, "notes": ["Only its likeliest places were calculated, so a lower one may have been missed. Only the nearest neighbours are listed, so longer bonds may be left out."], "caution": "Some of these results are doubtful; see the notes after them.", "structure": {"cell": {"a": 4.016, "c": 35.146}, "sites": [["In", "6c", 0, 0, 0.2529], ["Ge", "6c", 0, 0, 0.1784], ["Se", "6c", 0, 0, 0.3779]], "relaxed_in": "r²SCAN+rVV10", "starting_structure": "a calculated one from the Alexandria database"}, "values": {"host_band_gap_eV": 0.75, "stable_charges": [1, -1], "transition_levels": [{"charges": "+1/-1", "above_valence_band_eV": 0.57, "below_conduction_band_eV": 0.18}]}, "ground_state": {"method": "r²SCAN+rVV10", "program": "our DFT code", "energy_above_hull_meV_per_atom": 6, "magnetic_order": "none"}, "notes_on_the_results": {"notes": ["Charges from +1 to −1 were calculated, in a supercell of 48 atoms whose images lie 10.6 Å apart. There, at one mean-value k-point, away from Γ, VASP relaxed 13 defect structures with PBEsol, and then, with r²SCAN+rVV10, the best at each charge that the defect held. A relaxation stops, often at its first step in the second functional, once it is predicted to gain under 4 meV more in the first or 8 meV in the second, and that gain is counted. One that runs out of steps may have up to 50 meV left. The size correction (after Kumagai and Oba) uses a static permittivity of 8.6 to 12.0 by axis, from our DFT code's perturbation theory with r²SCAN. That functional gives this crystal a direct gap of only 0.43 eV, so the permittivity is a rough one, from a coarse k-mesh that avoids the points of high symmetry.", "VASP then ran HSE06 on three of the defect's structures and on the perfect cell, with the atoms held. Those are the states that were stable in r²SCAN or might become so, and the hybrid hasn't tested any other charge. The valence-band top is the perfect cell's highest level, moved by r²SCAN's step from its k-point to the true top, and the gap of 0.7 eV is HSE06's by our DFT code.", "As the Fermi level rises through the gap, the defect's charge goes from +1 to −1. (+1/−1) lies 0.57 eV above the valence-band top and 0.18 eV below the conduction-band bottom. It takes more than one electron at once (negative U), and there the charge 0 lies 0.17 eV higher by a hydrogen-like estimate.", "Counting from the valence-band top, the study from r²SCAN+rVV10's energies, in the same gap, has (+1/−1) at 0.43 eV.", "At a charge of +1, it has 1 Ge at 1.60 Å, and one In atom has moved 0.9 Å away from it. At a charge of −1, it has 3 In at 2.09 to 2.18 Å.", "The remaining notes are on the crystal's structure and ground state.", "In r²SCAN+rVV10, a gap as narrow as this crystal's is often half the real one, or less."]}, "run_times": {"this_property": ["Our DFT code, r²SCAN single point, 2 runs (6 atoms): 4 s (100 k-points) and 13 s (338 k-points) on 4 vCPUs.", "Our DFT code, r²SCAN single point with band energies, 3 runs (6 atoms): from 6 s (98 k-points, bands at 4 k-points) to 8 s (169 k-points, bands at 88 k-points) on 4 vCPUs, summing to 21 s.", "Our DFT code, HSE06 single point (6 atoms, 98 k-points): 21 s on 16 vCPUs (AMD EPYC).", "Our DFT code, r²SCAN DFPT permittivity and Born charges with their ground state (6 atoms, 64 k-points): 5.1 min on 4 vCPUs (AMD EPYC).", "Our DFT code, r²SCAN DFPT Γ-point phonons with their ground state (6 atoms, 64 k-points): 9.5 min on 4 vCPUs (AMD EPYC).", "pydefect, finite-size charge corrections, 15 runs: 2 to 3 s each on 4 vCPUs, summing to 31 s.", "Its runs, timed or not, include those on the perfect crystal, and the semilocal search for the defect's structures."]}}